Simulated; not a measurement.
{"formula": "Pd6BiSe", "space_group": "R-3m", "property": "plasma frequency and Fermi velocity", "method": {"name": "r²SCAN", "program": "The DFT code and BoltzTraP2 26.3.1", "known_error": "In our tests on 28 metals, its plasma frequencies missed the measured ones by 13% in the median and were mostly too high, most of all in the magnets Fe and FeSn, at 1.7 and 2.6 times the measured."}, "notes": ["BoltzTraP2 interpolated the bands from 1248 irreducible k-points. The sums over the Fermi surface are at 300 K, without spin–orbit coupling. The plasma frequency is Drude's, unscreened. All electrons are taken to have one mean free path λ, which isn't calculated. Correlations that make electrons heavier are left out."], "values": {"plasma_frequency_eV": 4.22, "rms_fermi_velocity_1e5_m_per_s": 4.45, "resistivity_times_mean_free_path_1e-16_ohm_m2": 13.1, "lowest_plasma_frequency_eV": 3.92, "highest_plasma_frequency_eV": 4.37, "resistivity_times_mean_free_path_along_best_axis_1e-16_ohm_m2": 12.3, "resistivity_times_mean_free_path_along_worst_axis_1e-16_ohm_m2": 15.1}, "structure": {"cell": {"a": 4.562, "c": 22.044}, "sites": [["Pd", "6c", 0, 0, 0.1325], ["Pd", "6c", 0, 0, 0.2565], ["Pd", "6c", 0, 0, 0.3838], ["Bi", "3a", 0, 0, 0], ["Se", "3b", 0, 0, 0.5]], "relaxed_in": "r²SCAN", "starting_structure": "a calculated one from the Alexandria database"}, "ground_state": {"method": "r²SCAN", "program": "dft", "energy_above_hull_meV_per_atom": 94, "magnetic_order": "none"}, "notes_on_the_results": {"notes": ["The plasma frequency is 4.37 eV in the ab plane and 3.92 along c, with a root mean square of 4.22. On their own k-mesh, these sums have 0.57 states per eV and atom at the Fermi level.", "The resistivity times λ is 12.3 × 10⁻¹⁶ Ω m² in the ab plane and 15.1 along c, with a harmonic mean of 13.1."]}, "run_times": {"this_property": ["r²SCAN single point with band energies (8 atoms, 392 k-points, bands at 58 k-points): 22 s on 4 vCPUs (Intel Xeon).", "r²SCAN single point with band energies, 7 runs (8 atoms, 392 k-points): from 8 s (bands at 169 k-points) to 71 s (bands at 624 k-points) on 16 vCPUs, summing to 2.6 min.", "BoltzTraP2, band interpolation and Boltzmann transport, 4 runs (8 atoms, 6 bands): from 5 s (58 irreducible k-points) to 11 s (1,248 irreducible k-points) on 4 vCPUs (Intel Xeon), summing to 30 s.", "Together these used 46 vCPU-minutes."]}}